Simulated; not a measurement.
{"formula": "InHfSe2", "space_group": "R3m", "property": "electric field gradients and quadrupole couplings", "method": {"name": "r²SCAN+rVV10", "program": "dft", "known_error": "In our tests on 74 crystals, 83 quadrupole couplings of various elements lay typically 10% from the measured ones, and within 25% four times in five, though small ones can be far off."}, "notes": ["The gradients are for atoms at rest. Vzz is the tensor's principal value of largest size. A coupling is the size of eQVzz/h, for the isotope's tabulated quadrupole moment Q (Stone, IAEA, INDC(NDS)-0833, 2021). A site's number counts its element's sites in the structure's order.", "Spin–orbit coupling is left out, which can move the gradients at and beside In and Hf. In our tests it moved some heavy elements' by next to nothing, and Bi's in Bi₂Se₃ by over half."], "caution": "Some of these results are doubtful; see the notes after them.", "structure": {"cell": {"a": 3.662, "c": 26.112}, "sites": [["In", "3a", 0, 0, 0], ["Hf", "3a", 0, 0, 0.1637], ["Se", "3a", 0, 0, 0.5591], ["Se", "3a", 0, 0, 0.7681]], "relaxed_in": "r²SCAN+rVV10", "starting_structure": "a calculated one from the Alexandria database"}, "values": {"sites": {"In": {"Vzz_1e21_V_per_m2": 12.3, "asymmetry": 0.0, "Vzz_axis": "along c", "isotope": "115In", "quadrupole_coupling_size_MHz": 230, "highest_NQR_line_MHz": 38.3}, "Hf": {"Vzz_1e21_V_per_m2": -7.01, "asymmetry": 0.0, "isotope": "177Hf", "quadrupole_coupling_size_MHz": 571, "highest_NQR_line_MHz": 122}, "Se1": {"Vzz_1e21_V_per_m2": 4.36, "asymmetry": 0.0}, "Se2": {"Vzz_1e21_V_per_m2": 5.14, "asymmetry": 0.0}}}, "ground_state": {"method": "r²SCAN+rVV10", "program": "dft", "energy_above_hull_meV_per_atom": 90, "magnetic_order": "none"}, "notes_on_the_results": {"notes": ["By Löwdin's projections, In's p orbital along the axis of Vzz holds 0.28 electrons, and the two across it 0.49 each on average. These counts move charge from anions to cations, so they compare only between sites with like neighbours, and to about 0.03 electron. In our tests such counts followed large changes of a gradient, but not always those of about 10%.", "At Hf, Se1 and Se2, a coarser mesh of k-points may change the gradient by up to a quarter, or by 0.04 × 10²¹ V/m² where it is small."]}, "run_times": {"this_property": ["r²SCAN+rVV10 single point with electric field gradients, 2 runs (4 atoms): 12 s (5,324 k-points) and 34 s (12,250 k-points) on 16 vCPUs (AMD EPYC).", "r²SCAN+rVV10 single point (4 atoms, 2,700 k-points): 35 s on 4 vCPUs (AMD EPYC).", "Together these used 15 vCPU-minutes."]}}